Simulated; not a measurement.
{"formula": "Ga4SnSe7", "space_group": "Pc", "property": "relaxed structure and ground state", "method": {"name": "r²SCANh", "program": "dft", "in_general": "The crystal is relaxed with density functional theory in a plane-wave PAW code, using r²SCANh, a hybrid of r²SCAN with a tenth of exact exchange, with spin. DFT starts from a learned potential's guess (PET-MAD or PET-OMat) where that lies near the starting structure, and from the starting structure too where the guess goes far. A few collinear magnetic orders are tried wherever a moment survives, and the relaxation keeps the starting symmetry unless such an order lowers it. All this is at 0 K, for perfectly ordered crystals, without zero-point energy, spin–orbit coupling, a Hubbard U or long-range dispersion forces. Here r²SCAN relaxes each crystal first and searches its magnetic orders. r²SCANh then relaxes it again on a coarser k-mesh, and its energy is corrected to the usual mesh by the change that r²SCAN shows between the two. That leaves an error of about 2 meV per atom in an insulator, and up to 20 in a metal. Where both functionals give a crystal no moments and a gap of over 0.15 eV, and r²SCAN shows that the coarser mesh displaces its structure, that is corrected in the same way."}, "values": {"volume_Å3_per_atom": 27.0, "density_g_per_cm3": 4.87, "formation_energy_eV_per_atom": -0.706, "band_gap_eV": 2.64, "least_direct_gap_eV": 2.75, "magnetic_order": "none"}, "structure": {"cell": {"a": 7.635, "b": 6.737, "c": 13.134, "beta": 106.43}, "sites": [["Ga", "2a", 0, 0.0587, 0], ["Ga", "2a", 0.2469, 0.4257, 0.5062], ["Ga", "2a", 0.3684, 0.2461, 0.2409], ["Ga", "2a", 0.5008, 0.0706, 0.0019], ["Sn", "2a", 0.8441, 0.358, 0.1925], ["Se", "2a", 0.0899, 0.0566, 0.1922], ["Se", "2a", 0.2119, 0.2429, 0.9249], ["Se", "2a", 0.368, 0.4186, 0.6921], ["Se", "2a", 0.4808, 0.2668, 0.4362], ["Se", "2a", 0.6029, 0.0519, 0.1941], ["Se", "2a", 0.73, 0.2615, 0.9556], ["Se", "2a", 0.9558, 0.2732, 0.4342]], "relaxed_in": "r²SCANh", "starting_structure": "a measured one from the Crystallography Open Database", "before_relaxation": {"space_group": "Pc", "cell": {"a": 7.577, "b": 6.666, "c": 13.023, "beta": 106.68}, "sites": [["Ga", "2a", 0, 0.0616, 0], ["Ga", "2a", 0.2491, 0.4235, 0.5075], ["Ga", "2a", 0.3723, 0.2482, 0.2421], ["Ga", "2a", 0.5039, 0.0732, 0.0023], ["Sn", "2a", 0.8464, 0.3718, 0.1912], ["Se", "2a", 0.09, 0.0601, 0.1941], ["Se", "2a", 0.2121, 0.2449, 0.9241], ["Se", "2a", 0.3688, 0.412, 0.6948], ["Se", "2a", 0.4854, 0.2689, 0.439], ["Se", "2a", 0.6092, 0.056, 0.1958], ["Se", "2a", 0.7288, 0.2666, 0.9505], ["Se", "2a", 0.9546, 0.2755, 0.4351]]}}, "measured": ["Measured at an unlisted temperature: a = 7.577 Å, b = 6.666 Å, c = 13.023 Å and β = 106.68° (Luo et al., Chemistry of Materials, 2014; COD 4001921). The relaxed volume is 2.8% larger. In the measured cell, the relaxed fractional coordinates put every atom within 0.10 Å of its measured place."], "notes_on_the_results": {"notes": ["Relaxed Ga₄SnSe₇: space group Pc, 24 atoms in the primitive cell, 27.00 Å³ per atom, 4.87 g/cm³", "Neighbours: Ga1, Ga2, Ga3 and Ga4 have 4 Se at 2.35 to 2.47 Å [GaSe₄ tetrahedron, angles 102 to 120°]. Sn has 4 Se (2 at 2.77, 1 at 3.05 and 1 at 3.10 Å) [SnSe₄, all to one side, with angles of 81, 83, 85 and 157°]. Se1, Se5 and Se6 have 2 Ga at 2.39 to 2.43 Å (101 to 106° apart) and 1 Sn at 2.77 to 3.05 Å. Se2 and Se4 have 3 Ga at 2.42 to 2.47 Å. Se3 has 2 Ga at 2.35 Å (104° apart). Se7 has 2 Ga at 2.39 Å (104° apart) and 1 Sn at 3.10 Å. The shortest Ga–Sn distance is 3.63 Å and Ga–Ga 3.69 Å.", "Formation energy: −0.706 eV per atom, from α-Ga (space group Cmce), grey Sn (space group Fd-3m) and trigonal Se (space group P3_121).", "Magnetism: no moments.", "r²SCAN had relaxed the crystal to 27.14 Å³ per atom.", "Band gap (r²SCANh): 2.64 eV, indirect, from the zone-boundary point k = (0.5, 0, 0) to Γ. The least direct gap is 2.75 eV, at Γ. On this structure r²SCAN's gap is 2.10 eV, and its least direct gap is 2.19 eV. Here k is in the reciprocal axes of the conventional cell."]}, "run_times": {"this_calculation": ["The learned potential PET-MAD, first guess at the structure, which DFT may not use (24 atoms): 11 s on 4 vCPUs (AMD EPYC).", "r²SCAN single point, 3 runs (24 atoms): from 22 s (18 k-points, spin-polarised) to 27 s (72 k-points) on 16 vCPUs (AMD EPYC), summing to 74 s.", "r²SCAN single point (24 atoms, 12 k-points): 16 s on 4 vCPUs (AMD EPYC).", "r²SCAN relaxation (24 atoms, 18 k-points, 9 steps): 28 s on 16 vCPUs (AMD EPYC).", "r²SCANh relaxation (24 atoms, 12 k-points, 6 steps): 94 s on 32 vCPUs (AMD EPYC).", "r²SCAN single point with band energies, 3 runs (24 atoms, 18 k-points): from 18 s (bands at 21 k-points) to 43 s (bands at 68 k-points) on 16 vCPUs, summing to 92 s.", "r²SCANh single point with band energies (24 atoms, 18 k-points, bands at 4 k-points): 90 s on 32 vCPUs (AMD EPYC).", "Together these used 2.5 vCPU-hours."]}}